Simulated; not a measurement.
{"title": "On bare anatase TiO₂(101), one Ti atom takes 2 HCOO", "sort": "removal by an acid", "process": "A model of a step in thermal atomic layer etching. Materials and reagents are varied systematically, so this pair needn't be a known or workable etch.", "surface": "bare anatase TiO₂(101). The reacting atom is one of the top Ti atoms, chosen for its low coordination. It starts with 5 O as neighbours.", "notation": "Each energy is that of its equation's right side less the left, so it's negative where energy is released. What isn't in square brackets is a gas.", "series": [{"series": "On oxides, a metal atom takes 2 HCOO", "what_changes": "the surface", "here": "bare anatase TiO₂(101)"}, {"series": "On bare anatase TiO₂(101), one Ti atom takes 2 of an anionic ligand", "what_changes": "the ligand", "here": "HCOO"}, {"series": "On bare anatase TiO₂(101), one Ti atom takes one HCOO after another", "what_changes": "their number", "here": 2}], "method": {"slab": "The slab was cut from the bulk crystal, with 4 corrugated layers, of which the lowest is held. Its back is bare and relaxed. For this record DFT relaxed all but the 48 held atoms of the slab's 192 (Ti₆₄O₁₂₈), in a periodic cell of 12.73 by 12.73 Å at 107° (1.55 nm²) that is 32.5 Å high.", "dft": "Plane-wave PAW DFT in our DFT code, with a cutoff of 570 eV (around which the plane waves fade out), the Γ point alone, Gaussian smearing of 0.02 eV and a dipole correction. Each gas is one molecule in a box, at the same cutoff. Structures were converged on r²SCAN+rVV10's own forces, to 0.03 eV/Å unless a doubt says otherwise, by our optimiser, in which a learned potential only chooses the next point. Each energy is then a single point with a search for lower electronic states, magnetic ones included. The values in HSE06-D3(BJ), rev-vdW-DF2, RPBE and ωB97M-V are such single points on r²SCAN+rVV10's structures, and not those methods' own minima or saddles. RPBE has no dispersion term, so can put a state that dispersion binds, as it does a large adsorbed molecule, far too high.", "search": "Each changed surface was searched with the potential PET-MAD-S 1.6, learned from r²SCAN without spin, with D3(BJ) added, in 432 to 528 relaxations from random starts, short hot dynamics, ligands placed anew, hops of anions and hops of protons. Only forms in which every ligand is whole and bonded to the reacting atom, and no other metal atom has moved by over 1.6 Å, were counted. Those counts include a deeper search, from new starts and with more moves of anions, for the surface with 1 HCOO on its Ti atom and 1 H on its O atoms and the surface with 2 HCOO on its Ti atom and 2 H on its O atoms. More starts were then made from these states' forms and their relatives' (with other ligands, or more or fewer, on this slab or a like one), and most were first relaxed and ranked with a second learned potential. Such a start led DFT to the given form of [the surface with 2 HCOO on its Ti atom and 2 H on its O atoms]. This record's counts and times leave out that ranking, and the starts that weren't kept. Molecules' shapes and spins were searched with the learned potential OrbMol-v2. DFT relaxed the lowest one or few of each, and its own lowest is given. A lower form may exist."}, "known_errors": ["This sort missed our check against whether acetylacetone etches oxide powders continuously, a little or not at all, which tests only an order. Over 9 cases, the energy of an atom's whole removal from one flat face in r²SCAN+rVV10 put 7 of 20 like pairs (35%) in the measured order, where the mark was 75% and chance gives 50%. So these energies alone don't tell which oxides an acid etches. No other acid was tested. Split afterwards, 4 of 6 pairs of one valence were right, but only 3 of the other 14. The likely reason is that these energies lack the entropy of the gas that is used up, and so favour a metal that takes more ligands.", "A search with twice the effort and another seed led DFT to a form of one of the changed surfaces over 0.1 eV lower in 11 of 46 repeated cases (by up to 1.33 eV). Those repeats were made without any deeper search. On halides, slabs with 1.5 to 2.1 times the atoms changed 12 cases' energies by 0.076 eV on average (2.1% of their mean size), and by at most 0.22. VASP, on the same structures and where it found the same total moments, changed 26 cases' energies by 0.035 eV on average (1.3% of their mean size), and by at most 0.18. A finer k-mesh changed 24 cases' energies by 0.007 eV on average (0.2% of their mean size), and by at most 0.08.", "With two or more ligands on the atom, one search alone can miss a far lower form. ", "Molecules and crystals passed our check of the changes between like cases, against measured or tabulated enthalpies, which include the vibrations that these energies lack. r²SCAN+rVV10's mean errors, with their shares of the enthalpies' mean size, were 0.17 eV (5%) for 19 sublimations of halides, 0.10 eV (9%) for 13 gaseous dimers and adducts, 0.31 eV (33%) for 9 gas reactions that each exchange two to four F for Cl (half of it from InF₃ alone) and 0.33 eV (35%) for 4 reactions that form gaseous acetylacetonates. In the first two groups its values mostly lie above the enthalpies. On r²SCAN+rVV10's structures the four shares were 4, 8, 50 and 52% in HSE06-D3(BJ); 11, 10, 39 and 46% in rev-vdW-DF2; 43, 42, 41 and 53% in RPBE; 4, 5, 35 and 24% in ωB97M-V.", "Energies are electronic ones, extrapolated to no smearing, with no zero-point, thermal or entropy terms and no spin–orbit coupling. They hold for this slab and coverage, and the slab's size wasn't varied for this case.", "These are differences between minima. No barrier was calculated, nor any decomposition of the ligands, and each gas is the one written molecule, though some would condense or form larger ones."], "values": [{"quantity": "energy to take up the last ligand from its acid", "definition": "[the surface with 1 HCOO on its Ti atom and 1 H on its O atoms] + HCOOH → [the surface with 2 HCOO on its Ti atom and 2 H on its O atoms]", "eV": {"r²SCAN+rVV10": -1.35, "HSE06-D3(BJ)": -1.19, "rev-vdW-DF2": -1.13, "RPBE": -0.32, "ωB97M-V": -1.28}, "agreement": "The 4 methods with dispersion agree on the sign, and span 0.22 eV, or 16% of r²SCAN+rVV10's value. RPBE, without dispersion, has the same sign as r²SCAN+rVV10."}], "notes": ["In the search for the surface with 2 HCOO on its Ti atom and 2 H on its O atoms, the learned potential met a form 0.11 eV below the given one, in which a ligand was no longer bonded to the reacting atom, and which DFT didn't calculate. That form was passed over, so the state may be metastable.", "With 2 HCOO, 1 of the surface's own O has changed site. That state's energy includes this, on which the methods can differ much."], "states": {"about": "All of these are r²SCAN+rVV10's, unless a key names another method. An atom's number is its place in the cell, and a bonded neighbour is any atom within about 1.3 times the sum of the covalent radii. A slab's gap and edges are those of the whole thin slab at its k-points, surface states and underside included, so they aren't the material's own. The dipole is the whole cell's, and is positive where its positive end is on top. Numbers differ from state to state. Positions are those of the reacting atom, its ligands and their bonded neighbours, or of the atoms around a vacancy, with the vacuum along +z.", "each": [{"state": "the starting surface", "formula": "Ti₆₄O₁₂₈", "bonded_neighbours_Å": {"Ti181": "O149 1.77, O189 1.82, O173 1.97, O175 1.97, O164 2.03"}, "bonds_that_tie_it_to_the_surface_Å": {"Ti181": [1.77, 1.82, 1.97, 1.97, 2.03]}, "bader_charges_e": {"Ti181": 2.29}, "gap_eV": {"r²SCAN+rVV10": 2.84, "HSE06-D3(BJ)": 3.98}, "band_edges_from_the_vacuum_eV": {"r²SCAN+rVV10": {"highest_filled": -7.83, "lowest_empty": -4.99}, "HSE06-D3(BJ)": {"highest_filled": -8.55, "lowest_empty": -4.58}}, "dipole_e_Å": 0.01, "positions_Å": "O149 4.03 8.75 16.42; O164 6.37 7.03 17.39; O173 4.08 6.37 18.14; O175 6.32 9.41 18.14; Ti181 4.79 8.19 17.92; O189 3.51 9.14 18.80"}, {"state": "the surface with 1 HCOO on its Ti atom and 1 H on its O atoms", "formula": "Ti₆₄CH₂O₁₃₀", "other_starts_relaxed_by_dft_lie_higher_by_eV": [0.03, 0.12], "bonded_neighbours_Å": {"Ti181": "O189 1.82, O149 1.90, O173 1.97, O175 1.97, O195 2.06, O164 2.12", "H197": "O186 0.97"}, "bonds_that_tie_it_to_the_surface_Å": {"Ti181": [1.82, 1.9, 1.97, 1.97, 2.12]}, "ligands'_bonds_to_metal_atoms_Å": ["HCOO: O193–Ti179 2.07, O195–Ti181 2.06"], "rise_from_its_starting_place_Å": 0.21, "bader_charges_e": {"Ti181": 2.35, "O193": -1.25, "O195": -1.24, "sum over the ligands": -0.67}, "gap_eV": {"r²SCAN+rVV10": 2.81, "HSE06-D3(BJ)": 3.97}, "dipole_e_Å": 0.17}, {"state": "the surface with 2 HCOO on its Ti atom and 2 H on its O atoms", "formula": "Ti₆₄C₂H₄O₁₃₂", "other_starts_relaxed_by_dft_lie_higher_by_eV": [0.32, 0.61, 0.62, 0.67, 0.68], "bonded_neighbours_Å": {"Ti181": "O164 1.86, O149 1.86, O175 1.90, O173 1.99, O197 2.00, O199 2.42", "H193": "O189 0.97", "H194": "O189 0.97"}, "bonds_that_tie_it_to_the_surface_Å": {"Ti181": [1.86, 1.86, 1.9, 1.99]}, "ligands'_bonds_to_metal_atoms_Å": ["HCOO: O195–Ti183 2.11, O197–Ti181 2.00", "HCOO: O199–Ti157 2.08, O199–Ti181 2.42, O201–Ti182 2.18"], "rise_from_its_starting_place_Å": 0.08, "bader_charges_e": {"Ti181": 2.34, "O195": -1.23, "O197": -1.23, "O199": -1.27, "O201": -1.24, "sum over the ligands": -1.35}, "gap_eV": {"r²SCAN+rVV10": 2.8, "HSE06-D3(BJ)": 3.96}, "band_edges_from_the_vacuum_eV": {"r²SCAN+rVV10": {"highest_filled": -7.35, "lowest_empty": -4.54}, "HSE06-D3(BJ)": {"highest_filled": -8.09, "lowest_empty": -4.13}}, "dipole_e_Å": 0.37, "positions_Å": "O149 3.83 8.85 16.60; Ti157 2.32 9.99 17.16; O164 6.24 7.12 17.37; O173 4.01 6.43 18.15; O175 6.19 9.53 17.62; Ti181 4.88 8.21 18.00; Ti182 -0.50 9.71 18.15; Ti183 6.97 11.28 18.11; O189 3.45 4.50 19.99; H193 4.38 4.75 19.98; H194 3.47 3.53 20.00; O195 6.99 10.24 19.95; C196 6.37 9.27 20.43; O197 5.45 8.57 19.89; H198 6.64 8.97 21.45; O199 2.86 9.12 18.97; C200 1.98 8.84 19.87; O201 0.77 9.13 19.83; H202 2.36 8.31 20.75"}, {"state": "HCOOH", "formula": "CH₂O₂", "bonded_neighbours_Å": {"H1": "O2 0.97"}, "bader_charges_e": {"H1": 0.59, "O4": -1.21}}]}, "run_times": ["r²SCAN+rVV10 relaxation in our DFT code, with the learned potential PET-MAD choosing the steps, 11 runs (192 to 202 atoms): 100 to 602 s each on 16 vCPUs (AMD EPYC, AMD EPYC 9755, Intel Xeon).", "r²SCAN+rVV10 single point in our DFT code, with a search for lower electronic states, 11 runs (192 to 202 atoms): 194 to 582 s each on 16 vCPUs (AMD EPYC, AMD EPYC 9755, Intel Xeon).", "search for low forms with the learned potential PET-MAD and D3(BJ), 6 runs (195 to 202 atoms): 2,620 to 7,698 s each on 16 vCPUs (AMD EPYC, Intel Xeon).", "search for low forms with the learned potential PET-MAD and D3(BJ) (192 atoms): 4,160 s on 32 vCPUs (AMD EPYC).", "rev-vdW-DF2 single point in our DFT code, with a search for lower electronic states, 3 runs (192 to 202 atoms): 170 to 270 s each on 16 vCPUs (AMD EPYC, AMD EPYC 9755).", "RPBE single point in our DFT code, with a search for lower electronic states, 3 runs (192 to 202 atoms): 76 to 189 s each on 16 vCPUs (AMD EPYC, AMD EPYC 9755, Intel Xeon).", "HSE06-D3(BJ) single point in our DFT code, with a search for lower electronic states, 2 runs (192 to 197 atoms): 26 to 30 s each on one H200.", "ωB97M-V single point in our DFT code, with a search for lower electronic states, 2 runs (192 to 197 atoms): 55 to 102 s each on one H200.", "HSE06-D3(BJ) single point in our DFT code, with a search for lower electronic states (202 atoms): 30 s on one H100.", "ωB97M-V single point in our DFT code, with a search for lower electronic states (202 atoms): 76 s on one H100.", "search for a molecule's low forms with the learned potential OrbMol-v2 (5 atoms): 11 s on 8 vCPUs (AMD EPYC).", "r²SCAN+rVV10 relaxation of a molecule in our DFT code, with the learned potential OrbMol-v2 choosing the steps (5 atoms): 16 s on 16 vCPUs (AMD EPYC).", "r²SCAN+rVV10 single point of a molecule in our DFT code, with a search for lower electronic states (5 atoms): 40 s on 8 vCPUs (AMD EPYC).", "rev-vdW-DF2 single point of a molecule in our DFT code, with a search for lower electronic states (5 atoms): 21 s on 8 vCPUs (AMD EPYC).", "RPBE single point of a molecule in our DFT code, with a search for lower electronic states (5 atoms): 13 s on 8 vCPUs (AMD EPYC).", "HSE06-D3(BJ) single point of a molecule in our DFT code, with a search for lower electronic states (5 atoms): 28 s on 8 vCPUs (AMD EPYC).", "ωB97M-V single point of a molecule in our DFT code, with a search for lower electronic states (5 atoms): 72 s on 8 vCPUs (AMD EPYC)."]}